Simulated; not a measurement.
{"material": "amorphous Si₄₆S₄₀Te₁₄", "nominal_atomic_percent": {"S": 40.0, "Si": 46.0, "Te": 14.0}, "how_its_cells_were_made": "A learned potential (a NEP) cooled 6 melts of about 100 atoms (starting temperature 1200 K) at 0.7 K/ps, under 0.3 GPa, and another, PET-MAD, annealed them. VASP, in r²SCAN+rVV10 without spin, then relaxed each glass's atoms and volume at 0 K. The melts were cooled under a load, which was chosen to bring six trial glasses near their measured densities. So fast a quench leaves more disorder than a real glass has, and the composition may really crystallise or unmix.", "cell": "Number 5 of 6. One cell's values scatter about the glass's.", "atoms_in_the_cell": {"S": 40, "Si": 46, "Te": 14}, "structure": {"method": "A learned potential's quench, last relaxed in r²SCAN+rVV10 by our DFT code.", "cubic_cell_side_angstrom": 14.191, "positions_angstrom": {"S": [[12.71, 6.61, 1.75], [2.91, 12.77, 6.29], [10.32, 3.06, 0.83], [6.25, 0.25, 9.56], [2.86, 13.48, 13.1], [3.06, 1.18, 10.57], [2.46, 5.91, 13.35], [1.59, 9.4, 5.76], [6.78, 5.34, 6.96], [12.37, 3.15, 5.75], [8.71, 13.29, 11.38], [11.62, 3.06, 11.76], [6.45, 8.67, 2.1], [8.98, 8.78, 11.98], [1.47, 4.22, 5.07], [3.79, 2.8, 13.72], [1.43, 4.16, 10.68], [0.35, 1.29, 7.93], [9.75, 5.22, 5.28], [4.85, 10.1, 7.0], [7.4, 11.67, 3.79], [2.97, 7.39, 2.01], [13.9, 3.48, 0.22], [14.12, 0.15, 4.86], [12.71, 10.47, 4.14], [7.68, 4.1, 12.84], [2.44, 9.46, 13.4], [8.4, 2.41, 7.32], [4.6, 7.33, 4.72], [11.22, 0.3, 6.95], [14.18, 4.64, 8.04], [13.84, 12.15, 7.3], [13.97, 7.62, 11.63], [5.43, 12.25, 0.86], [8.35, 0.43, 1.79], [6.94, 7.46, 9.42], [3.25, 2.83, 7.75], [4.66, 4.46, 10.63], [9.42, 6.42, 0.54], [2.92, 7.56, 10.61]], "Si": [[1.8, 7.73, 12.4], [5.88, 8.65, 5.78], [7.27, 7.4, 7.28], [4.11, 13.91, 0.58], [8.75, 4.49, 7.02], [6.63, 1.74, 2.04], [3.29, 10.73, 5.69], [12.5, 1.12, 12.28], [7.96, 1.02, 10.65], [13.0, 2.76, 7.79], [3.12, 3.18, 9.85], [3.85, 10.82, 3.45], [0.65, 10.7, 4.31], [11.27, 11.75, 13.23], [13.77, 4.74, 5.89], [2.21, 4.58, 7.07], [9.47, 9.96, 8.46], [9.25, 1.18, 0.02], [13.5, 8.49, 0.99], [9.24, 2.54, 9.36], [2.54, 1.4, 12.63], [4.48, 8.57, 2.98], [5.48, 1.52, 14.17], [12.75, 10.51, 1.99], [8.63, 4.46, 0.52], [12.48, 8.25, 13.06], [11.21, 14.09, 13.84], [7.16, 9.54, 3.95], [10.86, 6.5, 6.63], [10.9, 9.75, 11.91], [0.89, 12.58, 5.59], [11.25, 1.45, 8.81], [0.17, 11.99, 1.03], [7.34, 12.63, 9.86], [11.53, 6.28, 14.15], [7.46, 1.93, 12.81], [0.33, 0.1, 1.1], [13.31, 14.14, 6.84], [1.68, 8.85, 1.15], [11.95, 3.95, 13.67], [5.55, 12.37, 3.01], [0.3, 1.6, 13.45], [2.95, 5.54, 11.3], [9.4, 8.31, 6.75], [1.81, 10.86, 2.29], [7.94, 9.22, 10.13]], "Te": [[10.38, 10.7, 1.2], [3.05, 6.68, 7.59], [8.46, 12.1, 7.65], [7.22, 4.14, 2.6], [12.33, 13.86, 10.29], [11.76, 9.87, 9.53], [9.52, 8.85, 4.29], [5.99, 10.74, 10.71], [5.55, 0.57, 4.02], [13.78, 11.41, 12.81], [12.13, 0.25, 2.03], [10.43, 5.19, 8.82], [13.01, 7.06, 5.45], [2.49, 0.5, 2.48]]}}, "density": {"method": "The volume that VASP's r²SCAN+rVV10 gave after the learned potential's quench.", "known_error": "It was about 4% under the measured density in 32 chalcogenide glasses and films.", "g_per_cm3": 2.53}, "thermal_conductivity": {"method": "Calculated by the harmonic theory of Allen and Feldman, in r²SCAN+rVV10 without spin, by our plane-wave PAW DFT code. That relaxed the cell's atoms again at its volume, to 0.003 eV/Å, and found its force constants by perturbation theory, at 300 eV and Γ. They were interpolated to 4×4×4 wavevectors, with the long-ranged forces of the Born charges. A mode's diffusivity sums its couplings to the others by the heat flux, and we gave that sum's delta function a Gaussian's standard deviation of 0.74 meV, which is four spacings of the lower half of the modes. The modes have Bose–Einstein statistics, and the structure is frozen at every temperature. Anharmonicity, the long free paths of sound waves, any electrons' heat and a film's interfaces are left out.", "known_error": "It usually reads low, and it failed its check on changes. For about 35 chalcogenide glasses and films at room temperature, it gave a median of about 0.75 of the measured value, and 0.6 to 1.15 for eight in ten. Most bulk selenides read about 0.7, as did Ge₂Sb₂Te₅, the best-measured film, while one laboratory's films and two Te-rich glasses mostly read high. It followed the changes among bulk Ge–Ga–Se glasses, but among like tellurides it did worse than assuming none. Other temperatures are unchecked, and many such glasses soften or crystallise below 600 K.", "at_300_k_w_per_m_k": 0.199, "along_x_y_and_z_at_300_k_w_per_m_k": [0.211, 0.221, 0.167], "by_temperature_w_per_m_k": {"100 K": 0.145, "150 K": 0.17, "200 K": 0.184, "250 K": 0.194, "300 K": 0.199, "400 K": 0.206, "500 K": 0.21, "600 K": 0.212}}, "dielectric_response": {"method": "Perturbation theory in r²SCAN+rVV10 by our DFT code, on one shifted k-point, with the ions' part from the harmonic modes at Γ. One soft mode can dominate that part in a cell.", "known_error": "These weren't checked against measurements, and defect levels in a quenched cell's gap can inflate them. In 99 chalcogenide cells the electronic constant was a median 6% above that of a method in VASP, and the static one 9%.", "electronic_dielectric_constant": 5.69, "static_dielectric_constant": 7.48, "mean_born_charges_e": {"S": -1.42, "Si": 1.49, "Te": -0.82}}, "run_times": ["r²SCAN+rVV10 relaxation, perturbation theory with a field and Allen–Feldman sums in our DFT code (100 atoms): 459 s on 16 vCPUs (AMD EPYC)."]}